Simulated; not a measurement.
{"formula": "MgTi6Pd12", "space_group": "R-3", "property": "magnetic ground state among collinear orders", "method": {"name": "r²SCAN", "program": "dft", "known_error": "On metals with no moment on V to Ni or in an f shell in our tests, it told rightly whether a magnet has a net moment or is an antiferromagnet in 4 of 7, gave moments to 7 of 18 that have no magnetic order, and made weak magnets' moments several times too large. Its competing phases and elements may have used any of our builds. Put on one zero, their energies agreed within 0.13 meV per atom in nine of ten, but about one magnetic run in fifty ended in another state."}, "notes": ["The moments are spins alone, and a site's is that within a sphere whose radius is about 0.4 of its atom's shortest bond."], "caution": "Some of these results are doubtful; see the notes after them.", "structure": {"cell": {"a": 12.175, "c": 6.783}, "sites": [["Mg", "3a", 0, 0, 0], ["Ti", "18f", 0.0213, 0.2634, 0.3453], ["Pd", "18f", 0.0077, 0.1389, 0.6647], ["Pd", "18f", 0.0647, 0.5591, 0.6719]], "relaxed_in": "r²SCAN", "starting_structure": "a calculated one from the Alexandria database"}, "values": {"magnetic_order": "antiferromagnetic", "kind_of_order_is_decided_in_this_method": false, "net_moment_μB_per_formula_unit": 0.0, "site_moments_μB": {"Ti": [0.45, -0.45]}, "list_of_orders": [{"order": "the ground state's order (spins opposed in none of the Ti–Ti pairs at 2.86 Å and all at 3.07 Å)", "energy_meV_per_magnetic_atom": -2.4}, {"order": "parallel spins", "energy_meV_per_magnetic_atom": 0}, {"order": "spins opposed in 1/3 of the Ti–Ti pairs at 2.86 Å and none at 3.07 Å (0.3 μB on Ti)", "energy_meV_per_magnetic_atom": 1.6}, {"order": "spins opposed in none of the Ti–Ti pairs at 2.86 Å and half at 3.07 Å (0.3 μB on only 2/3 of the Ti)", "energy_meV_per_magnetic_atom": 2.1}]}, "ground_state": {"method": "r²SCAN", "program": "dft", "energy_above_hull_meV_per_atom": 83}, "notes_on_the_results": {"notes": ["By their coarse meshes of k-points, the list's energies can be several meV off.", "The magnetic order is undecided, since the lowest states are too close to rank with confidence. One of them has a net moment of 3.0 μB per formula unit, and the values are for another. Spins are parallel out to 2.86 Å, and opposed in all of the Ti–Ti pairs at 3.07 Å and in all at 3.73 Å. DFT often gives a metal weak moments that the real one lacks, so this one's may not be real.", "This is the lowest state found from 14 collinear starts. The list's distances and energies, per Ti, are from rougher runs with fewer k-points, on the structure relaxed from parallel spins. With the full k-points, and relaxed only where that promised a gain, this state lies 1.0 meV per Ti below parallel spins. Relaxing this order promised next to no gain, so its structure is the one to which the parallel start relaxed. The list leaves out further states, from +3.2 up."]}}